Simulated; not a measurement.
{"formula": "Cs2NbF7", "space_group": "C2/c", "property": "refractive index and optical absorption", "method": {"name": "r²SCAN by independent particles, moved to HSE06's gap, without excitons, local fields, phonons or spin–orbit coupling", "program": "dft", "known_error": "In our tests on 54 crystals with direct gaps over 1.2 eV, it missed the refractive index measured below the gap by 3% on average, while Abbe numbers were about a quarter too high, and absorption near the edge was often only half the measured."}, "notes": ["The onsets share the error of HSE06's gap. We have no test on such crystals, and in our tests on other compounds of early transition metals HSE06 was usually wider than the measured gap, mostly an edge of absorption, by 0.4 to 1.0 eV.", "Coordinates of k are in the reciprocal axes of the conventional cell.", "The remaining notes are on the crystal's structure and ground state.", "The gap of a halide in r²SCAN is typically 25 to 35% too narrow, by our tests."], "values": {"refractive_index_at_long_wavelengths": 1.55, "electronic_permittivity": 2.39, "refractive_index_at_589_nm": 1.56, "refractive_index_at_589_nm_by_polarisation": {"at 19° from c": 1.54, "along b": 1.56, "at 61° from a": 1.57}, "birefringence_at_long_wavelengths": 0.031, "birefringence_at_589_nm": 0.032, "abbe_number": 67, "onset_of_direct_absorption_at_1_per_μm_eV": 7.05, "onset_above_band_gap_eV": 0.32, "onset_of_direct_absorption_at_10_per_μm_eV": 7.56, "direct_absorption_at_589_nm_per_μm": 0, "efficiency_of_an_ideal_solar_cell_0.5_μm_thick_by_direct_absorption_percent": 0.0}, "structure": {"cell": {"a": 15.099, "b": 6.98, "c": 9.544, "beta": 131.87}, "sites": [["Cs", "8f", 0.171, 0.0245, 0.2412], ["Nb", "4e", 0, 0.5551, 0.25], ["F", "4e", 0, 0.8454, 0.25], ["F", "8f", 0.0707, 0.3743, 1.0031], ["F", "8f", 0.0982, 0.3289, 0.3985], ["F", "8f", 0.1494, 0.3892, 0.8116]], "relaxed_in": "r²SCAN", "starting_structure": "a calculated one from the Alexandria database"}, "ground_state": {"method": "r²SCAN", "program": "dft", "energy_above_hull_meV_per_atom": 21, "magnetic_order": "none"}, "notes_on_the_results": {"notes": ["Every transition is moved up by 1.51 eV, which makes the least direct gap 6.73 eV, as in HSE06. That is also its band gap, to within 0.02 eV.", "The transition across r²SCAN's least direct gap, at a point near k = (0.05, 0.49, −0.01), is forbidden or nearly so: its Kane energy 2|p|²/m is under 0.01 eV. The first transition at that point whose mean Kane energy is 1 eV or more lies 1.27 eV higher.", "Direct absorption that is under 1 per μm, but can still matter in a thick piece, begins at the least direct gap of 6.73 eV.", "Some polarisation reaches 1 per μm at 6.78 eV, and at 7.20 eV all of them do, a spread of 0.42 eV. The first polarisation lies at 20° from a and the last at 5° from a, 15° apart. In between, the strongest absorption falls back to 0.81 per μm, at 6.89 eV.", "Up to 14 eV, the mean ε₂, smoothed by 0.1 eV, has peaks of 2.2 at 8.2 eV, 3.5 at 10.9 eV and 3.3 at 12.1 eV.", "The remaining notes are on the crystal's structure and ground state.", "The crystal lies 21 meV per atom above another structure of this formula, one built by analogy with a form of K₂NbF₇, in space group P2_1/c."]}, "run_times": {"this_property": ["HSE06 single point with band energies (20 atoms, 18 k-points, bands at 7 k-points): 19 s on 16 vCPUs (AMD EPYC).", "r²SCAN single point with independent-particle optics (20 atoms, 45 k-points, 164 bands, k·p interpolation between the k-points): 50 s on 4 vCPUs (AMD EPYC).", "r²SCAN single point with independent-particle optics (20 atoms, 45 k-points, 1 k-point for the optics, 54 empty bands): 23 s on 4 vCPUs (AMD EPYC).", "Together these used 9.9 vCPU-minutes."]}}